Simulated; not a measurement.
{"what": "The passage of one O atom through hexagonal bilayer SiO₂ with no defect.", "series": ["Non-metal atoms through hexagonal bilayer SiO₂ with no defect (the atom changes)", "O atoms through openings in hexagonal bilayer SiO₂ (the opening changes)", "O atoms through sheets with no defect (the sheet changes)"], "method": "Plane-wave PAW DFT in VASP 6.6.1, with Gaussian smearing of 0.01 eV, and a correction of the energy for the cell's dipole. Structures, and every value that names no other method, are from r²SCAN+rVV10 on Γ alone, at its own lattice constant. Structures, paths and vibrations are on quicker settings (450 eV, coarser grids and softer datasets), and the values under energies are single points at 500 eV. At each minimum and top the next lower total moment was tried too. So was the next higher, if the free guest and the empty sheet have that much, if moments were opposed, or if the gap for turning a spin was under 1.2 eV. Where a low-lying state had two or more unpaired electrons on separate atoms, one start with those opposed was tried as well. The values of HSE06+D3(BJ), rev-vdW-DF2, RPBE+D3(0) are single points at those structures, from r²SCAN+rVV10's lowest spin state and any of another total within 0.4 eV, and not their own minima or saddles. D3 is added by the library dftd3, with no three-body term. The periodic cell is neutral, with one guest, and the sheet free-standing, with no substrate or field. Spin is collinear, with no spin–orbit coupling. Energies are static, with no zero-point or thermal terms, except where they say so.", "search": "The learned potential PET-MAD-S 1.6 proposed the structures: it dropped the atom on up to ten spots of each face (or of one, where they're alike) and put it at 16 random places in the sheet, all within 3.2 Å of the cell's middle, and relaxed 3 ways through, of which 1 had its minima relaxed in DFT. The minima and tops given here were then relaxed in r²SCAN+rVV10, with every atom free and the cell fixed, by our own optimiser. A hop's images were roughly relaxed across it, each with a spring to its proposed place, and its saddle was then converged with no spring. A saddle's order was tested only in the guest's own vibrations. The atom was also dropped on any of the usual sites that those lacked in r²SCAN+rVV10 itself, and straight over the potential's best landing if that lay within the sheet and no other drop had reached it. The potential disfavours an unbonded atom, so DFT also followed the way straight through the widest channel. The path is the lowest over all those hops, which may be joined through copies by symmetry. Hops that looked far lower than the highest weren't climbed. No path was tried on which the atom stays behind in place of one of the sheet's, or carries one away, so a lower route may exist.", "lab_check": "This kind missed its only measured barrier: r²SCAN+rVV10 gives 4.2 eV for H through flat graphene, four times the 1.0 eV that one lab infers for it (Sun et al., arXiv:1912.09220), perhaps of another process. H's binding to graphene is within 3% of a value inferred from its lifetime on graphite, and Si's bond in graphene's vacancy within 4% of its imaged length. Six of seven observed sites or moments are right. The exception is H on h-BN, which is seen on B in a thin film, and here rests unbonded. Nothing is checked for the chalcogenides, or for a barrier at a defect.", "known_errors": "The search can miss a lower path or minimum. Two random cases that were searched again, harder and from another seed, gave the same within 1 meV, which is too few to say how often. The cell's size is still untested for atoms. The other functionals are at the main one's lattice constant, so part of their spread is strain. In graphene and h-BN, RPBE gains about 0.8 eV for each Å by which the sheet's bonds lengthen in all, which can be most of a low barrier, and rev-vdW-DF2 a third of that. ", "definitions": "A minimum counts if the guest has pulled none of the sheet's atoms from its place, or else only where no other was found. A landing is the lowest such one that an atom dropped from that side relaxed into, which can lie within the sheet, or any lower one on the paths at over 2.6 Å from the middle on that side, if the way from there has the same top. A barrier is the path's top over that landing, so it leaves out the energy to get away again afterwards. The binding energy is the free atom's and the empty sheet's, less that of the deepest minimum that counts, which needn't lie on the path. A height is over the sheet's middle plane, as that lies about the atom.", "empty_sheet": {"cell": "Si28O56", "lattice_constant_A": 5.261, "faces_are_alike": true, "widest_straight_channel_radius_to_the_nuclei_A": 2.61, "cell_moment_muB": 0, "gap_between_the_cells_levels_at_Γ_eV": {"r²SCAN+rVV10": 6.09, "HSE06+D3(BJ)": 7.34}}, "free_atom_moment_muB": {"r²SCAN+rVV10": 2.0, "HSE06+D3(BJ)": 2.0, "rev-vdW-DF2": 2.0, "RPBE+D3(0)": 2.0}, "outcome": "There is no barrier to give, as no path gave a reliable top. The guest is one of the sheet's own elements, so it can fill an empty site, or change places with one of the sheet's atoms. Only its own passage was searched, and such an exchange may be far easier, so no rate is given.", "energies": {"binding_energy_eV": {"r²SCAN+rVV10": 0.94, "HSE06+D3(BJ)": 0.78, "rev-vdW-DF2": 1.3, "RPBE+D3(0)": 0.93}, "deepest_minimum_over_half_a_molecule_of_O₂_eV": {"r²SCAN+rVV10": 1.87, "HSE06+D3(BJ)": 1.9, "rev-vdW-DF2": 1.76, "RPBE+D3(0)": 1.95}}, "agreement": {"binding_energy": "The 4 functionals span 0.52 eV (55% of r²SCAN+rVV10's value), and agree on the sign."}, "landing_from_above": {"height_A": 2.43, "nearest_neighbours_A": {"O": [1.48], "Si": [1.65]}, "moment_in_the_guest's_paw_sphere_muB": 0.0, "guest_bader_charge_e": -0.82, "largest_move_of_a_sheet_atom_A": 0.8, "sheet_bonds_opened": ["O–Si from 1.61 to 2.51 Å"], "cell_moment_muB": 0, "gap_between_the_cells_levels_at_Γ_eV": {"r²SCAN+rVV10": 5.42, "HSE06+D3(BJ)": 6.93}}, "held_in_the_widest_channel": {"about": "In r²SCAN+rVV10 on the quicker settings, with the atom held at the height at which that is narrowest, and all else roughly relaxed on a spring. It needn't be a minimum or a saddle.", "over_the_free_atom_eV": -0.24}, "structures": {"about": "Cartesian positions in Å, from r²SCAN+rVV10, of the guest and then of 24 of the sheet's atoms about its way.", "cell": [[13.154, 4.557, 0.0], [-10.523, 9.113, 0.0], [0.0, 0.0, 18.0]], "empty": ["Si 0.00 3.04 1.61", "O 0.00 3.04 0.00", "Si 0.00 3.04 -1.61", "O 1.33 2.30 2.15", "O 1.30 2.26 -2.15", "O -1.30 2.26 2.15", "O -1.33 2.30 -2.15", "Si -2.63 -1.52 1.61", "O -2.63 -1.52 0.00", "Si -2.63 -1.52 -1.61", "Si 0.00 -3.04 1.61", "O 0.00 -3.04 0.00", "Si 0.00 -3.04 -1.61", "O -1.30 -2.26 2.15", "O -1.33 -2.30 -2.15", "O -3.94 -2.30 2.15", "O -3.96 -2.26 -2.15", "Si -2.63 1.52 1.61", "O -2.63 1.52 0.00", "Si -2.63 1.52 -1.61", "O -2.65 0.00 2.15", "O -2.61 0.00 -2.15", "O 1.33 -2.30 2.15", "O 1.30 -2.26 -2.15"], "landing_from_above": ["O -2.05 -0.46 2.52", "Si 0.01 3.11 1.64", "O -0.01 3.08 0.02", "Si -0.01 3.05 -1.59", "O 1.33 2.39 2.16", "O 1.30 2.30 -2.15", "O -1.31 2.38 2.21", "O -1.34 2.28 -2.07", "Si -2.52 -1.82 1.71", "O -2.59 -1.57 0.12", "Si -2.60 -1.54 -1.50", "Si 0.15 -3.21 1.58", "O 0.14 -3.14 -0.02", "Si 0.04 -3.08 -1.63", "O -1.31 -2.80 2.10", "O -1.31 -2.31 -2.06", "O -3.93 -2.40 2.21", "O -3.92 -2.26 -2.07", "Si -2.73 1.81 1.71", "O -2.66 1.56 0.12", "Si -2.64 1.53 -1.50", "O -3.21 0.45 2.51", "O -2.61 -0.01 -1.99", "O 1.32 -2.25 2.14", "O 1.31 -2.27 -2.21"]}, "run_times": ["r²SCAN+rVV10 relaxations of the perfect sheet's unit in VASP, at eight lattice constants (12 atoms): 2,775 s on 8 vCPUs (AMD EPYC).", "r²SCAN+rVV10 relaxation in VASP, with any trials of other spin states, 9 runs (84 to 85 atoms): 562 to 4,730 s each on 16 vCPUs (AMD EPYC, Intel Xeon).", "a search for resting places and paths, by the learned potential PET-MAD-S 1.6 (85 atoms): 937 s on 8 vCPUs (AMD EPYC).", "r²SCAN+rVV10 relaxation of one image across its path, in VASP, 56 runs (85 atoms): 431 to 5,276 s each on 16 vCPUs (AMD EPYC, Intel Xeon).", "r²SCAN+rVV10 search for the lowest crossing of two spin states, in VASP, 12 runs (85 atoms): 5,012 to 19,025 s each on 16 vCPUs (AMD EPYC, Intel Xeon).", "r²SCAN+rVV10 search for a saddle in VASP, which didn't settle (85 atoms): 4,521 s on 16 vCPUs (AMD EPYC).", "single points in VASP, with any trials of other spin states, by r²SCAN+rVV10, rev-vdW-DF2, RPBE+D3(0), 4 runs (84 to 85 atoms): 644 to 3,407 s each on 16 vCPUs (AMD EPYC, Intel Xeon).", "single points in VASP, with any trials of other spin states, by r²SCAN+rVV10, HSE06+D3(BJ), 4 runs (84 to 85 atoms): 429 to 1,916 s each on 32 vCPUs (AMD EPYC, Intel Xeon).", "single points in VASP, with any trials of other spin states, by r²SCAN+rVV10 (84 atoms): 389 s on 16 vCPUs (AMD EPYC).", "single points in VASP, with any trials of other spin states, by r²SCAN+rVV10, rev-vdW-DF2, RPBE+D3(0), 2 runs (1 to 2 atoms): 589 to 694 s each on 8 vCPUs (AMD EPYC, Intel Xeon).", "single points in VASP, with any trials of other spin states, by r²SCAN+rVV10, HSE06+D3(BJ), 2 runs (1 to 2 atoms): 327 to 435 s each on 8 vCPUs (AMD EPYC).", "single points in VASP, with any trials of other spin states, by r²SCAN+rVV10 (1 atoms): 135 s on 8 vCPUs (AMD EPYC).", "r²SCAN+rVV10 relaxation in VASP, with any trials of other spin states (2 atoms): 500 s on 8 vCPUs (AMD EPYC)."]}